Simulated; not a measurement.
{"formula": "BaYS2F", "space_group": "P4/mmm", "property": "Seebeck coefficient against doping and temperature", "of": {"carriers": "holes"}, "method": {"name": "Boltzmann equation at a constant relaxation time, on r²SCAN's bands with spin–orbit coupling and without rVV10", "program": "The DFT code and BoltzTraP2 26.3.1", "known_error": "In our only tests with gaps over 1 eV in r²SCAN, on three oxides and TiCoSb, whose gaps reach 2.2 eV, it fell short of all 14 measured coefficients, typically by a third."}, "notes": ["BoltzTraP2 interpolated the bands from 155 k-points that symmetry leaves distinct, and misses further points near the edges by about 1 meV.", "Each mass is that of one parabolic band with as many holes and the same conductivity or Seebeck coefficient.", "The values without an axis are for grains of all orientations side by side.", "While one sign of carrier conducts, the coefficient depends on how the relaxation time changes with energy, and not on its length. The second set of values has scattering in proportion to the density of states, which in doped crystals missed measurements by more, nearly always falling short, and sometimes had the wrong sign.", "Doping only moves the Fermi level in the static crystal's bands, which is crude at 10²¹ per cm³. Phonon drag and polarons are left out, and whether the crystal can be so doped or so heated isn't calculated.", "The remaining notes are on the crystal's structure and ground state.", "The gap in r²SCAN+rVV10 is typically 20 to 30% too narrow, by our tests."], "values": {"net_doping_per_cm3": [1e+18, 1e+19, 1e+20, 1e+21], "seebeck_coefficient_microvolt_per_K": {"300 K": [470, 276, 113, 52], "600 K": [580, 383, 203, 104], "900 K": [665, 468, 280, 147]}, "seebeck_coefficient_with_scattering_by_density_of_states_microvolt_per_K": {"300 K": [409, 218, 63, 0], "600 K": [502, 305, 123, 14], "900 K": [563, 366, 176, 40]}, "seebeck_coefficient_by_axis_microvolt_per_K": {"a": {"300 K": [471, 277, 114, 54], "600 K": [582, 385, 205, 105], "900 K": [667, 470, 283, 148]}, "c": {"300 K": [458, 264, 97, -1], "600 K": [546, 349, 163, 49], "900 K": [615, 418, 229, 126]}}, "conductivity_over_relaxation_time_1e18_per_ohm_m_s": {"300 K": [0.043, 0.42, 3.9, 27], "600 K": [0.037, 0.37, 3.5, 26], "900 K": [0.032, 0.32, 3.1, 25]}, "conductivity_over_relaxation_time_by_axis_1e18_per_ohm_m_s": {"a": {"300 K": [0.06, 0.59, 5.5, 39], "600 K": [0.052, 0.52, 4.9, 38], "900 K": [0.046, 0.46, 4.4, 37]}, "c": {"300 K": [0.0086, 0.084, 0.7, 2.1], "600 K": [0.0063, 0.062, 0.54, 2.1], "900 K": [0.0044, 0.044, 0.4, 2.1]}}, "fermi_level_below_the_valence_band_top_eV": {"300 K": [-0.08, -0.01, 0.08, 0.29], "600 K": [-0.21, -0.09, 0.05, 0.27], "900 K": [-0.39, -0.21, -0.02, 0.24]}, "conductivity_mass_in_electron_masses": {"300 K": [0.66, 0.67, 0.72, 1.1], "600 K": [0.76, 0.76, 0.81, 1.1], "900 K": [0.88, 0.89, 0.92, 1.1]}, "seebeck_mass_in_electron_masses": {"300 K": [0.83, 0.84, 0.9, 1.8], "600 K": [0.98, 0.98, 1.1, 1.9], "900 K": [1.3, 1.3, 1.3, 2.0]}, "highest_power_factor_over_relaxation_time_1e10_W_per_m_K2_s": {"300 K": 7.3, "600 K": 28, "900 K": 55}, "doping_at_that_power_factor_per_cm3": {"300 K": 1e+21, "600 K": 1e+21, "900 K": 1e+21}, "seebeck_coefficient_at_that_power_factor_microvolt_per_K": {"300 K": 52, "600 K": 104, "900 K": 147}, "with_a_coefficient_of_at_least_100_microvolt_per_K": {"highest_power_factor_over_relaxation_time_1e10_W_per_m_K2_s": {"300 K": 5.0}, "doping_at_that_power_factor_per_cm3": {"300 K": 8e+19}, "seebeck_coefficient_at_that_power_factor_microvolt_per_K": {"300 K": 128}}, "gap_of_these_bands_eV": 2.33}, "structure": {"cell": {"a": 5.328, "c": 4.324}, "sites": [["Ba", "1a", 0, 0, 0], ["Y", "1d", 0.5, 0.5, 0.5], ["S", "2e", 0, 0.5, 0.5], ["F", "1c", 0.5, 0.5, 0]], "relaxed_in": "r²SCAN+rVV10", "starting_structure": "a calculated one from the Alexandria database"}, "ground_state": {"method": "r²SCAN+rVV10", "program": "dft", "energy_above_hull_meV_per_atom": 48, "magnetic_order": "none"}, "notes_on_the_results": {"notes": ["The bands have a gap of 2.33 eV, against a gap of 2.33 eV without spin–orbit coupling.", "Within 0.3 eV of their top, the valence bands have maxima at A (one valley) and at Γ (one valley, 0.26 eV lower). Valleys with a barrier of under 15 meV between them count as one.", "The highest power factor is sought among the dopings of 10¹⁷ to 10²¹ per cm³ that give the coefficient the carriers' own sign, and leave the Fermi level within 0.5 eV of the gap. At 300, 600 and 900 K it is still rising at one of those limits. At 300 K its coefficient is under 100 μV/K in size, so the carriers' own conduction of heat would leave a poor thermoelectric."]}, "run_times": {"this_property": ["r²SCAN single point, 2 runs (5 atoms): 7 s (72 k-points) and 10 s (300 k-points) on 4 vCPUs (AMD EPYC).", "r²SCAN single point with band energies, 2 runs (5 atoms, 72 k-points): 7 s (bands at 6 k-points) and 8 s (bands at 59 k-points) on 4 vCPUs (AMD EPYC).", "r²SCAN+SOC single point with band energies (5 atoms, 72 k-points, bands at 42 k-points): 23 s on 4 vCPUs (Intel Xeon).", "r²SCAN+SOC single point with band energies, 2 runs (5 atoms, 72 k-points): 8 s (bands at 60 k-points) and 10 s (bands at 89 k-points) on 16 vCPUs (Intel Xeon).", "BoltzTraP2, band interpolation and Boltzmann transport (5 atoms, 7 bands, 155 irreducible k-points): 5 s on 4 vCPUs (Intel Xeon).", "BoltzTraP2, band interpolation and search for valleys (5 atoms, 7 bands, 155 irreducible k-points): 3 s on 4 vCPUs (AMD EPYC).", "Together these used 9.0 vCPU-minutes."]}}